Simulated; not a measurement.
{"formula": "MnS2", "space_group": "C2/m", "property": "Bader charges", "method": {"name": "r²SCAN+rVV10, with Bader's analysis of the density", "program": "our DFT code", "known_error": "In our tests on over 100 crystals, our DFT code's and VASP's mean charges of an element differed by 0.01 e in the median, and by about 0.3 e at most, in perchlorates, where our DFT code's match a calculation with all the electrons."}, "notes": ["A Bader charge is not an oxidation state: in a salt it's usually smaller, and in an alloy it also counts how the atoms share the space.", "Our own script averages the atoms' charges, and gives any maximum of the density on a bond between two like atoms of a non-metal or metalloid to those atoms.", "The remaining notes are on the crystal's structure and ground state.", "Without a U, the gap in r²SCAN+rVV10 of a compound with moments on an open d shell can be several times too narrow.", "r²SCAN+rVV10 can choose the wrong magnetic order, or give one to a crystal that really has none."], "values": {"mean_charges_e": {"Mn": 1.33, "S": -0.67}, "mean_basin_volumes_Å3": {"Mn": 8.8, "S": 23.3}}, "structure": {"cell": {"a": 11.712, "b": 3.341, "c": 5.745, "beta": 99.41}, "sites": [["Mn", "4i", 0.2505, 0, 0.246], ["S", "4i", 0.1334, 0, 0.8766], ["S", "4i", 0.3624, 0, 0.6218]], "relaxed_in": "r²SCAN+rVV10", "starting_structure": "a calculated one from the Materials Project"}, "ground_state": {"method": "r²SCAN+rVV10", "program": "our DFT code", "energy_above_hull_meV_per_atom": 0, "magnetic_order": "antiferromagnetic"}, "notes_on_the_results": {"notes": ["The remaining notes are on the crystal's structure and ground state.", "The crystal's structure is within 0.1 Å of space group R-3m.", "The crystal's relaxation began in space group R-3m with 3 atoms in the primitive cell, and didn't keep that symmetry."]}, "run_times": {"this_property": ["Our DFT code, r²SCAN+rVV10 single point with Bader charges (12 atoms, 256 k-points, spin-polarised): 42 s on 16 vCPUs (AMD EPYC)."]}}